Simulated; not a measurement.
{"formula": "Ca2InGa3Al4", "space_group": "P-4m2", "property": "relaxed structure and formation energy", "method": {"name": "r²SCAN", "program": "dft", "known_error": "On alloys and other crystals with few anions or none in our tests, it missed measured formation enthalpies by 0.05 eV per atom and volumes by 1.5% on average. Its competing phases and elements may have used any of our builds. Put on one zero, their energies agreed within 0.13 meV per atom in nine of ten, but about one magnetic run in fifty ended in another state."}, "notes": ["A learned potential took the relaxation's first steps, and DFT finished it. No distortion of lower symmetry was looked for, except any that an order of spins or orbitals brings, so the crystal may be unstable against one.", "The hull is built from a list of measured and predicted phases of these elements, in the same method. Most of those were relaxed by a learned potential and then loosely by DFT, which in a few left the potential's cell as it was.", "The states at the Fermi level are averaged over about 0.1 eV.", "A label such as Ga1 counts that element's sites, in the structure's order.", "Our list of phases has no other structure of this formula, so none was compared."], "structure": {"cell": {"a": 4.385, "c": 10.954}, "sites": [["Ca", "2g", 0, 0.5, 0.2549], ["In", "1a", 0, 0, 0], ["Ga", "1b", 0.5, 0.5, 0], ["Ga", "2g", 0, 0.5, 0.6315], ["Al", "1c", 0.5, 0.5, 0.5], ["Al", "1d", 0, 0, 0.5], ["Al", "2g", 0, 0.5, 0.8572]], "relaxed_in": "r²SCAN", "before_relaxation": {"source": "a calculated one from the Alexandria database", "space_group": "P-4m2", "cell": {"a": 4.414, "c": 11.071}, "sites": [["Ca", "2g", 0, 0.5, 0.2555], ["In", "1a", 0, 0, 0], ["Ga", "1b", 0.5, 0.5, 0], ["Ga", "2g", 0, 0.5, 0.631], ["Al", "1c", 0.5, 0.5, 0.5], ["Al", "1d", 0, 0, 0.5], ["Al", "2g", 0, 0.5, 0.8571]]}}, "values": {"formation_energy_eV_per_atom": -0.32, "energy_above_hull_meV_per_atom": 73, "cohesive_energy_eV_per_atom": 3.27, "band_gap_eV": 0.0, "states_at_fermi_level_per_eV_per_atom": 0.25, "unenhanced_sommerfeld_coefficient_mJ_per_K2_per_mol_of_atoms": 0.6, "density_g_per_cm3": 4.04, "volume_Å3_per_atom": 21.06, "magnetic_order": "none", "dimensions_of_bonding": 3, "is_polar": false, "nearest_neighbours_Å": {"Ga–Al": 2.47, "In–Al": 2.69, "Ca–Al": 3.33}, "neighbours": {"Ca": "8 Al (4 at 3.33 and 4 at 3.47 Å), 6 Ga (4 at 3.34 and 2 at 3.55 Å) and 2 In at 3.55 Å", "In": "4 Al at 2.69 Å, 4 Ga at 3.10 Å and 4 Ca at 3.55 Å [distorted cuboctahedron]", "Ga1": "4 Al at 2.69 Å, 4 In at 3.10 Å and 4 Ca at 3.55 Å [distorted cuboctahedron]", "Ga2": "5 Al (1 at 2.47 and 4 at 2.62 Å) and 4 Ca at 3.34 Å", "Al1 and Al2": "4 Ga at 2.62 Å, 4 Al at 3.10 Å and 4 Ca at 3.47 Å [distorted cuboctahedron]", "Al3": "3 Ga (1 at 2.47 and 2 at 2.69 Å), 2 In at 2.69 Å and 4 Ca at 3.33 Å"}, "lowest_mixture_of_other_formulas": [{"formula": "CaGa2Al2", "space_group": "I4/mmm", "share_of_atoms": 0.75, "formation_energy_eV_per_atom": -0.405, "structure_is_from": "the Materials Project"}, {"formula": "CaIn2", "space_group": "P6_3/mmc", "share_of_atoms": 0.15, "formation_energy_eV_per_atom": -0.594, "structure_is_from": "the Materials Project"}, {"formula": "Al", "share_of_atoms": 0.1}], "energy_above_that_mixture_meV_per_atom": 73}, "notes_on_the_results": {"notes": ["The formation energy is relative to fcc Ca, tetragonal In, α-Ga and fcc Al.", "No moments survive from a start with parallel spins.", "It has no gap, as the valence and conduction bands overlap, by at least 0.60 eV."]}, "run_times": {"relaxation_and_ground_state": ["The learned potential PET-MAD, first guess at the structure, which DFT may not use (10 atoms): 15 s on 4 vCPUs (AMD EPYC).", "r²SCAN single point, 4 runs (10 atoms): from 9 s (144 k-points, light settings) to 17 s (144 k-points, spin-polarised, light settings) on 4 vCPUs, summing to 57 s.", "r²SCAN relaxation (10 atoms, 196 k-points, 5 steps): 9 s on 16 vCPUs (AMD EPYC).", "r²SCAN single point with band energies, 2 runs (10 atoms, 256 k-points): 11 s (bands at 121 k-points) and 15 s (bands at 356 k-points) on 16 vCPUs (AMD EPYC).", "r²SCAN single point with band energies, 2 runs (10 atoms, 256 k-points): 25 s (bands at 62 k-points) and 25 s (bands at 57 k-points) on 4 vCPUs (Intel Xeon).", "Together these used 17 vCPU-minutes."]}}